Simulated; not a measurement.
{"formula": "ZnFe2O4", "space_group": "P3m1", "property": "effective masses", "method": {"name": "r²SCAN+U without spin–orbit coupling or phonons, as the bare bands' conductivity masses, averaged over each edge's carriers at 300 K", "program": "The DFT code and BoltzTraP2 26.3.1"}, "notes": ["A carrier's mass is the harmonic mean over directions.", "The distance to the next band is the least at one k-point, among the states within 0.1 eV of the edge.", "A density-of-states mass is that of one band with both spins which would hold as many carriers.", "The moments are held in their order, which a real crystal may have lost at 300 K. Another order, even of nearly the same energy, can halve or double a heavy mass.", "Values are capped at 50 mₑ. A heavier mass is only rough, and the interpolation's noise can make it far too light.", "These masses can depend strongly on the U, and with the same U two codes differed by a quarter in one of our tests. Real carriers in such a crystal may hop as small polarons, which are left out.", "Coordinates of k are in the reciprocal axes of the conventional cell.", "The remaining notes are on the crystal's structure and ground state.", "In our tests on oxides, the gap in r²SCAN with a U missed measured ones by 0.5 eV on average, and was about as often too wide as too narrow.", "r²SCAN+U can choose the wrong magnetic order, or give one to a crystal that really has none."], "caution": "Some of these results are doubtful; see the notes after them.", "values": {"electron_mass_mₑ": 3.0, "electron_masses_by_direction_mₑ": {"in the ab plane": 2.0, "along c": "over 50"}, "electron_density_of_states_mass_mₑ": 3.2, "effective_density_of_conduction_states_at_300_K_per_cm3": 1.4e+20, "conduction_bottom_at": "Γ", "distance_to_the_next_conduction_band_of_its_spin_eV": 0.0, "distance_to_the_conduction_bottom_of_the_other_spin_eV": 0.1, "hole_mass_mₑ": 6.2, "hole_masses_by_direction_mₑ": {"in the ab plane": 4.2, "along c": "over 50"}, "hole_density_of_states_mass_mₑ": 9.6, "effective_density_of_valence_states_at_300_K_per_cm3": 7.5e+20, "valence_top_at": "near k = (0, 0.08, 0.17)", "distance_to_the_next_valence_band_of_its_spin_eV": 0.0, "distance_to_the_valence_top_of_the_other_spin_eV": 0.07}, "structure": {"cell": {"a": 5.971, "c": 14.626}, "sites": [["Zn", "1a", 0, 0, 0], ["Zn", "1a", 0, 0, 0.2496], ["Zn", "1a", 0, 0, 0.623], ["Zn", "1b", "1/3", "2/3", 0.3355], ["Zn", "1b", "1/3", "2/3", 0.58], ["Zn", "1c", "2/3", "1/3", 0.917], ["Fe", "1b", "1/3", "2/3", 0.9597], ["Fe", "1c", "2/3", "1/3", 0.2935], ["Fe", "1c", "2/3", "1/3", 0.6682], ["Fe", "3d", 0.1671, 0.8329, 0.7913], ["Fe", "3d", 0.5002, 0.4998, 0.1258], ["Fe", "3d", 0.8352, 0.1648, 0.4594], ["O", "1a", 0, 0, 0.3841], ["O", "1a", 0, 0, 0.8636], ["O", "1b", "1/3", "2/3", 0.1995], ["O", "1b", "1/3", "2/3", 0.7173], ["O", "1c", "2/3", "1/3", 0.0514], ["O", "1c", "2/3", "1/3", 0.5385], ["O", "3d", 0.156, 0.844, 0.5354], ["O", "3d", 0.1796, 0.8204, 0.045], ["O", "3d", 0.4858, 0.5142, 0.8719], ["O", "3d", 0.5142, 0.4858, 0.3792], ["O", "3d", 0.8195, 0.1805, 0.2053], ["O", "3d", 0.8388, 0.1612, 0.7143]], "relaxed_in": "r²SCAN+U (U = 2.5 eV on Fe)", "starting_structure": "a calculated one from the Materials Project"}, "ground_state": {"method": "r²SCAN+U", "program": "dft", "energy_above_hull_meV_per_atom": 5, "magnetic_order": "ferrimagnetic"}, "notes_on_the_results": {"notes": ["Electrons, whose edge lies at Γ: 1.99 mₑ in the ab plane and over 12000 along c, with a harmonic mean of 2.99. Their density-of-states mass, that of one band with both spins which would hold as many carriers as all their valleys do, is 3.15 mₑ. Two bands of one spin meet at the edge, to within 5 meV. The other spin's edge lies about 0.10 eV higher.", "Holes, whose edge lies at a point near k = (0, 0.08, 0.17): 4.15 mₑ in the ab plane and 2400 along c, with a harmonic mean of 6.22. Their density-of-states mass, that of one band with both spins which would hold as many carriers as all their valleys do, is 9.64 mₑ. At the edge's own wavevector, the next band of its spin lies 0.04 eV lower. Among the states within 0.1 eV of the edge, that vertical distance falls to zero. The other spin's edge lies about 0.07 eV lower.", "HSE06 puts the valence top at A, so the holes' masses may differ from these."], "on_the_method": {"known_error": "We have no test on magnets or on bands as narrow as its holes', whose masses depend strongly on the functional and the U, and whose real carriers often hop as small polarons."}}, "run_times": {"this_property": ["r²SCAN+U single point with band energies, 9 runs (42 atoms, 196 k-points, spin-polarised): from 77 s (bands at 19 k-points) to 12 min (bands at 160 k-points) on 16 vCPUs, summing to 51 min.", "BoltzTraP2, band interpolation and Boltzmann transport (42 atoms, 26 bands, 371 irreducible k-points): 7 s on 4 vCPUs (AMD EPYC).", "Together these used 14 vCPU-hours."]}}